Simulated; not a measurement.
{"formula": "Cs3Sn4Br12", "space_group": "Im-3m", "property": "Bader charges", "method": {"name": "r²SCAN+rVV10, with Bader's analysis of the density", "program": "our DFT code", "known_error": "In our tests on over 100 crystals, our DFT code's and VASP's mean charges of an element differed by 0.01 e in the median, and by about 0.3 e at most, in perchlorates, where our DFT code's match a calculation with all the electrons."}, "notes": ["A Bader charge is not an oxidation state: in a salt it's usually smaller, and in an alloy it also counts how the atoms share the space.", "Our own script averages the atoms' charges, and gives any maximum of the density on a bond between two like atoms of a non-metal or metalloid to those atoms.", "Electrons between the atoms, as in an electride, count as an atom's unless the density has a maximum there.", "The values leave out spin–orbit coupling."], "caution": "The crystal's structure or ground state is in some doubt; see the notes after the results.", "values": {"mean_charges_e": {"Cs": 0.88, "Sn": 1.26, "Br": -0.64}, "mean_basin_volumes_Å3": {"Cs": 41.6, "Sn": 20.8, "Br": 40.0}}, "structure": {"cell": {"a": 11.375}, "sites": [["Cs", "6b", 0, 0.5, 0.5], ["Sn", "8c", 0.25, 0.25, 0.25], ["Br", "24h", 0, 0.2547, 0.2547]], "relaxed_in": "r²SCAN+rVV10", "starting_structure": "a calculated one from the Alexandria database"}, "ground_state": {"method": "r²SCAN+rVV10", "program": "our DFT code", "energy_above_hull_meV_per_atom": 48, "magnetic_order": "none"}, "notes_on_the_results": {"notes": ["The basins leave out 6% of the cell, where the density is under 0.001 electrons per bohr³.", "The remaining notes are on the crystal's structure and ground state.", "The crystal's relaxation began in space group Im-3 with 19 atoms in the primitive cell, and ended within 0.03 Å of the higher symmetry of space group Im-3m.", "In our runs, under 1% of the halogen-rich crystals that began from a measured structure were metals without moments. So the real crystal may distort, split its valences or take moments, and have a gap, though HSE06 seldom opened one in such a metal's own structure."]}, "run_times": {"this_property": ["Our DFT code, r²SCAN+rVV10 single point with Bader charges (19 atoms, 5×5×5 k-mesh): 12 s on 16 vCPUs (Intel Xeon)."]}}